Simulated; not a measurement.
{"formula": "LaC2", "space_group": "I4/mmm", "property": "relaxed structure and ground state", "method": {"name": "vdW-DF3-opt2", "program": "VASP 6.6.1", "in_general": "The crystal is relaxed with density functional theory in VASP, a plane-wave PAW code, using vdW-DF3-opt2, a nonlocal van der Waals functional, with spin. DFT starts from a learned potential's guess (PET-MAD or PET-OMat) where that lies near the starting structure, and from the starting structure too where the guess goes far. A few collinear magnetic orders are tried wherever a moment survives, and the relaxation keeps the starting symmetry unless such an order lowers it. All this is at 0 K, for perfectly ordered crystals, without zero-point energy, spin–orbit coupling or a Hubbard U. VASP gives the energies, forces and stresses, and our own optimiser moves the atoms and the cell, with the stress corrected for the finite cutoff."}, "values": {"volume_Å3_per_atom": 16.73, "density_g_per_cm3": 5.39, "formation_energy_eV_per_atom": -0.236, "band_gap_eV": 0.0, "magnetic_order": "none"}, "structure": {"cell": {"a": 3.913, "c": 6.556}, "sites": [["La", "2a", 0, 0, 0], ["C", "4e", 0, 0, 0.4013]], "relaxed_in": "vdW-DF3-opt2", "starting_structure": "a measured one from the Crystallography Open Database", "before_relaxation": {"space_group": "I4/mmm", "cell": {"a": 3.934, "c": 6.572}, "sites": [["La", "2a", 0, 0, 0], ["C", "4e", 0, 0, 0.403]]}}, "measured": ["Measured at an unlisted temperature: a = 3.934 Å and c = 6.572 Å (Atoji et al., Journal of the American Chemical Society 80, 1804, 1958; COD 4124622). The relaxed volume is 1.3% smaller. In the measured cell, the relaxed fractional coordinates put every atom within 0.02 Å of its measured place."], "notes_on_the_results": {"notes": ["Relaxed LaC₂: space group I4/mmm, 3 atoms in the primitive cell, 16.73 Å³ per atom, 5.39 g/cm³", "Neighbours: La has 10 C (2 at 2.63 and 8 at 2.84 Å) and 4 La at 3.91 Å. C has 1 C at 1.29 Å and 5 La (1 at 2.63 and 4 at 2.84 Å).", "Formation energy: −0.236 eV per atom, from double hcp La (space group P6_3/mmc) and graphite (space group P6_3/mmc).", "Magnetism: no moments. No lower state came from starting with parallel spins.", "Band gap (vdW-DF3-opt2): none, so it is a metal. The density of states at the Fermi level, averaged over about 0.1 eV, is 0.35 per eV per atom."]}, "run_times": {"this_calculation": ["VASP, vdW-DF3-opt2 single point, 3 runs (3 atoms, light settings): from 15 s (432 k-points) to 31 s (432 k-points, spin-polarised) on 16 vCPUs, summing to 68 s.", "The learned potential PET-OMat, finite-difference Hessian to precondition DFT's relaxation, 2 runs (3 atoms): 9 s each on 4 vCPUs (Intel Xeon).", "VASP, vdW-DF3-opt2 relaxation, 2 runs (3 atoms): 55 s (432 k-points, 4 steps) and 95 s (2,304 k-points, 3 steps) on 16 vCPUs (AMD EPYC).", "VASP, vdW-DF3-opt2 single point with band energies (3 atoms, 800 k-points, bands at 187 k-points): 34 s on 16 vCPUs (AMD EPYC).", "Together these used 68 vCPU-minutes."]}}